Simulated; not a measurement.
{"formula": "Sr2Rh2As", "space_group": "C2/c", "property": "electric field gradients and quadrupole couplings", "method": {"name": "r²SCAN", "program": "dft", "known_error": "In our tests on 74 crystals, 83 quadrupole couplings of various elements lay typically 10% from the measured ones, and within 25% four times in five, though small ones can be far off."}, "notes": ["The gradients are for atoms at rest. Vzz is the tensor's principal value of largest size. A coupling is the size of eQVzz/h, for the isotope's tabulated quadrupole moment Q (Stone, IAEA, INDC(NDS)-0833, 2021)."], "caution": "Some of these results are doubtful; see the notes after them.", "values": {"sites": {"Sr": {"Vzz_1e21_V_per_m2": 8.97, "asymmetry": 0.91, "isotope": "87Sr", "quadrupole_coupling_size_MHz": 66.1, "highest_NQR_line_MHz": 10.2}, "Rh": {"Vzz_1e21_V_per_m2": -10.8, "asymmetry": 0.6}, "As": {"Vzz_1e21_V_per_m2": -2.44, "asymmetry": 0.42, "Vzz_axis": "towards a neighbouring Rh", "isotope": "75As", "quadrupole_coupling_size_MHz": 18.3, "highest_NQR_line_MHz": 9.43}}}, "structure": {"cell": {"a": 9.957, "b": 5.962, "c": 7.793, "beta": 101.78}, "sites": [["Sr", "8f", 0.1501, 0.1301, 0.1471], ["Rh", "8f", 0.1225, 0.368, 0.5043], ["As", "4e", 0, 0.5933, 0.25]], "relaxed_in": "r²SCAN", "starting_structure": "a calculated one from the Alexandria database"}, "ground_state": {"method": "r²SCAN", "program": "dft", "energy_above_hull_meV_per_atom": 64, "magnetic_order": "none"}, "notes_on_the_results": {"notes": ["By Löwdin's projections, As's p orbital along the axis of Vzz holds 1.16 electrons, and the two across it 1.19 each on average. These counts move charge from anions to cations, so they compare only between sites with like neighbours, and to about 0.03 electron. In our tests an imbalance of under 0.2 electron followed the gradient poorly.", "At Sr and Rh, a coarser mesh of k-points may change the gradient by up to a quarter, or by 0.04 × 10²¹ V/m² where it is small.", "Where the asymmetry is near 1, Vzz's sign and axis say little."]}, "run_times": {"this_property": ["r²SCAN single point with electric field gradients, 2 runs (10 atoms): 20 s (847 k-points) and 39 s (1,764 k-points) on 16 vCPUs (AMD EPYC).", "r²SCAN single point (10 atoms, 405 k-points): 13 s on 16 vCPUs (AMD EPYC).", "Together these used 19 vCPU-minutes."]}}